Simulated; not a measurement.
{"formula": "RbCuZrTeSe2", "space_group": "Cmcm", "property": "refractive index and optical absorption", "method": {"name": "r²SCAN+rVV10 by independent particles, moved to HSE06's gap, without excitons, local fields, phonons or spin–orbit coupling", "program": "dft"}, "notes": ["The remaining notes are on the crystal's structure and ground state.", "r²SCAN+rVV10 puts Cu's and Ag's filled d levels too high, so such a compound's gap is typically 0.6 to 1.1 eV too narrow, and can close."], "caution": "Some of these results are doubtful; see the notes after them.", "structure": {"cell": {"a": 3.953, "b": 15.818, "c": 10.577}, "sites": [["Rb", "4c", 0, 0.2334, 0.25], ["Cu", "4c", 0, 0.5272, 0.25], ["Zr", "4a", 0, 0, 0], ["Te", "4c", 0, 0.9216, 0.25], ["Se", "8f", 0, 0.3889, 0.5602]], "relaxed_in": "r²SCAN+rVV10", "starting_structure": "a calculated one from the Open Quantum Materials Database"}, "values": {"refractive_index_at_589_nm": null, "onset_of_direct_absorption_at_1_per_μm_eV": null}, "ground_state": {"method": "r²SCAN+rVV10", "program": "dft", "energy_above_hull_meV_per_atom": 18, "magnetic_order": "none"}, "notes_on_the_results": {"notes": ["The unshifted direct gap is under 0.15 eV. The dipoles grow as one over that gap, and a shift doesn't shrink them, so the absorption near the edge can be far too high. So none of the figures in these notes is given as a value.", "Optical spectrum by independent particles, in the DFT code with r²SCAN+rVV10, without excitons, local fields, phonons or spin–orbit coupling. Every transition is moved up by 0.38 eV, which makes the least direct gap 0.43 eV, as in HSE06. That is also its band gap.", "The transition across r²SCAN+rVV10's least direct gap, at Γ, is weak: its Kane energy 2|p|²/m is 0.10 eV, as a mean over polarisations (0.31 along a, 0.00 along b and 0.00 along c). The first one at that point whose mean Kane energy is 1 eV or more lies 1.46 eV higher.", "Averaged over polarisations, absorption reaches 1 per μm (10⁴ cm⁻¹) at 0.43 eV, which is at the band gap of 0.43 eV, and 10 per μm at 1.95 eV. At 589 nm (2.10 eV) it is 31 per μm.", "Some polarisation reaches 1 per μm at 0.43 eV, and at 1.75 eV all of them do, a spread of 1.31 eV. By axis, it is first reached at 0.43 eV along a, 1.75 eV along b and 1.14 eV along c.", "Up to 7 eV, the mean ε₂, smoothed by 0.1 eV, has peaks of 3.4 at 0.6 eV, 9.7 at 2.2 eV, 11 at 2.8 eV and 8.5 at 5.6 eV.", "With the ions held, the mean permittivity is 10.49 in the static limit, for a long-wave index of 3.24 and a birefringence of 1.177. At 589 nm the mean refractive index is 3.77 (3.87 along a, 2.85 along b and 4.69 along c), with a birefringence of 1.844. That photon's energy lies above the direct gap, so the index there is the real part of a complex one, and can change fast with the wavelength. The mean index doesn't rise from 656 nm to 486, where it is 3.62 and 2.98, so it has no Abbe number.", "Sunlight (AM1.5G) offers 66.8 mA/cm² above the band gap of 0.43 eV, of which a film 500 nm thick on a mirror, with no reflection at its front, absorbs 62.5. With only the radiative loss of a perfect absorber with that gap, the film's efficiency would be 10.6%.", "The shift exceeds the gap that it corrects, so the strength of the absorption near the edge is uncertain. If p, d or f levels of Te form a band edge, spin–orbit coupling mixes them, which can brighten a weak or forbidden transition, though not one that parity forbids, and can shrink the spread between polarisations.", "The remaining notes are on the crystal's structure and ground state.", "Spin–orbit coupling takes the ground state's density of states at the Fermi level from 0.00 to 0.04 per eV per atom."], "on_the_method": {"known_error": "Our tests don't cover a spectrum that fails its checks."}}, "run_times": {"this_property": ["HSE06 single point with band energies, 2 runs (12 atoms, 81 k-points): 75 s (bands at 5 k-points) and 85 s (bands at 4 k-points) on 16 vCPUs (Intel Xeon).", "HSE06 single point (12 atoms, 81 k-points): 74 s on 16 vCPUs (Intel Xeon).", "r²SCAN+rVV10 single point with independent-particle optics (12 atoms, 180 k-points, 90-point k-mesh for the optics, 158 bands, k·p interpolation between the k-points): 57 s on 16 vCPUs (Intel Xeon).", "r²SCAN+rVV10 single point with independent-particle optics (12 atoms, 180 k-points, 1 k-point for the optics, 26 empty bands): 37 s on 16 vCPUs (Intel Xeon).", "Together these used 87 vCPU-minutes."]}}